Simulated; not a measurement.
{"material": "amorphous SiO₂/largely crystalline HfO₂ with an oxide layer of 75% Dy and 25% Sm", "family": "dipole layers between amorphous silica and largely crystalline hafnia", "design": {"dopant": "Dy", "codopant": "Sm", "share": 25}, "added_cations_1e14_per_cm2": {"Dy": 5.44, "Sm": 1.81}, "method": "Learned potentials made this structure. NEP89 quenched the two films, and PET-MAD relaxed them, and then, with every mass set to 25 u, melted the middle of the stack at 5000 K, held it at 3200 K for 4.5 ps, cooled it to 1400 K in 9 ps and then to 100 K, and relaxed it. r²SCAN in our DFT code at 500 eV (PAW, Γ point, dipole correction) then relaxed it for up to 12 steps, towards 0.12 eV/Å. Atoms tagged 0 stayed where the potentials put them, and those tagged 2 moved as one body. The undoped stacks' and crystalline oxides' values were calculated beforehand in our DFT code, with the same PAW files. A threshold shift is the vacuum step of a blank, which is the same stack with a layer of HfO₂, less this stack's. The learned potential is poor for open 4f shells, so it melted Y in place of Dy, and only the DFT relaxation tells the two apart. There Dy is trivalent, with its 4f electrons held in the core, so their levels are left out of the gap. The learned potential is poor for open 4f shells, so it melted Y in place of Sm, and only the DFT relaxation tells the two apart. There Sm is trivalent, with its 4f electrons held in the core, so their levels are left out of the gap.", "check_against_measurements": "This method missed its check: for six elements, differences between mean shifts were 0.32 V off, where 0.25 was allowed and predicting no change gives 0.44. That supports a large change's direction, and not its size. The other quantities are unchecked. Measured with Dy alone, in other stacks: about −0.25 V from a 1 nm cap, of which an unknown share reached the interface (Van Elshocht et al., Journal of Vacuum Science and Technology B 27, 209, 2009). No measured shift was compared for Sm.", "limits": "There is no silicon channel, gate metal or fixed charge, and the layer was put at the interface by hand. The potentials have no explicit long-range electrostatics. PET-MAD's energies favour large dipoles more than r²SCAN's do, so it probably exaggerates differences between layers. The slab's free faces can set its gap. The melt's height is fixed by an assumed volume for each oxide, which the added thickness mostly repeats.", "note": "This is one small glass. Its step scatters from glass to glass by 0.6 to 1.2 V, depending on the layer, so only the mean of many is a prediction. A state's shares are as our DFT code divides it among the atoms, and another division would give other shares.", "caution": "Some of these results are doubtful; see the notes after them.", "zero_of_the_shifts": "The blank only adds HfO₂ to HfO₂, which should shift nothing, yet its vacuum step lies 0.26 ± 0.05 V from that of the stack with no layer, for an unknown cause. So the zero of these shifts is unsure by about that much, and those from the blank were mostly more negative than the measured ones.", "threshold_shift_of_all_cells_V": {"mean": -0.396, "standard_error": 0.062, "cells": 128, "mean_from_the_stack_with_no_layer": -0.131}, "r2SCAN": {"vacuum_step_hafnia_less_silica_eV": -0.895, "slab_gap_eV": 4.274, "highest_filled_state_shares": {"Si": 0.0, "O": 0.9, "Hf": 0.02, "Dy": 0.07, "Sm": 0.0}, "lowest_empty_state_shares": {"Si": 0.0, "O": 0.44, "Hf": 0.54, "Dy": 0.02, "Sm": 0.0}, "threshold_shift_V": -0.352, "largest_force_left_eV_per_angstrom": 0.163, "dopants": {"Dy": {"effective_coordination_number": 5.37, "oxygen_bond_angstrom": 2.247, "share_of_its_oxygens_on_Si": 0.43, "share_of_its_oxygens_on_Hf": 0.75}, "Sm": {"effective_coordination_number": 5.13, "oxygen_bond_angstrom": 2.303, "share_of_its_oxygens_on_Si": 0.91, "share_of_its_oxygens_on_Hf": 0.45}}, "Si_O_Si_bridges": 40, "oxygens_on_one_Si": 17, "O_O_bonds": 0}, "structure_from_the_learned_potentials": {"cell_angstrom": [10.5, 10.5, 29.0], "elements": "Si O O O O O O Si O Si O O Si O Si Si O O O O O O O Si O Si Si Si O Si O O Si O Si O O O Si Si O O O O O O Si Si O O O O O O Si Si O O O O O Si Si O O O O Si O Si O Si Hf O O Hf O O Hf Hf Hf O O Hf O O Hf O O O O O O Hf Hf O O Hf O O O O O O O O Hf O O Hf O O Hf Hf O O Hf O O O O O O Hf O Hf O O O Hf O O O Hf Hf Hf Hf O O O O O Hf Hf O O O Dy Sm Dy O O Sm O Dy Dy O O Dy O O Dy O O", "tags": "11101010101011101001100101010110001111101001011000011100110100110100000121111222111222112121221211121112111222122122121122212111121221212121222211111111111111111111", "positions_angstrom": [[9.038, 5.045, 11.623], [0.983, 1.574, 13.17], [2.623, 3.454, 11.457], [4.388, 4.452, 6.029], [2.146, 7.632, 11.913], [7.135, 4.186, 5.962], [4.421, 7.279, 16.523], [8.097, 5.47, 6.337], [7.851, 2.075, 11.999], [2.338, 1.19, 5.773], [6.549, 1.355, 9.735], [5.652, 2.505, 7.406], [5.288, 7.39, 9.6], [6.671, 6.552, 9.908], [0.264, 10.076, 15.301], [0.326, 8.301, 8.398], [7.788, 8.715, 11.391], [5.387, 7.601, 8.006], [7.51, 8.94, 6.94], [6.114, 0.169, 12.049], [1.347, 0.984, 15.75], [2.685, 3.723, 7.741], [7.8, 0.941, 7.53], [1.312, 4.017, 10.665], [9.202, 10.196, 5.384], [6.475, 1.581, 11.355], [0.176, 9.542, 5.716], [2.308, 7.037, 10.405], [9.549, 5.746, 5.636], [3.662, 2.21, 11.081], [9.489, 6.639, 11.611], [5.148, 8.707, 5.744], [6.307, 1.23, 8.178], [0.181, 9.492, 7.33], [1.823, 2.031, 14.49], [8.469, 4.726, 13.106], [9.553, 8.284, 9.431], [3.835, 6.732, 9.92], [7.322, 5.298, 9.094], [5.132, 10.328, 6.001], [9.564, 0.686, 14.951], [1.743, 5.409, 5.801], [5.978, 4.854, 8.243], [1.539, 5.579, 10.253], [0.517, 6.892, 7.608], [3.51, 1.976, 9.448], [5.359, 5.926, 16.727], [0.481, 6.482, 6.034], [0.49, 7.967, 5.248], [2.345, 2.781, 5.316], [3.814, 0.568, 5.456], [5.346, 8.673, 10.576], [1.635, 8.229, 9.426], [10.422, 4.082, 11.603], [2.765, 4.144, 6.171], [6.256, 7.944, 6.676], [8.136, 4.609, 10.346], [5.904, 8.368, 13.254], [8.501, 5.274, 7.912], [5.187, 2.598, 11.495], [6.557, 0.323, 5.338], [7.849, 10.387, 6.269], [6.269, 9.078, 11.87], [10.308, 9.032, 11.935], [1.267, 0.123, 5.144], [1.056, 2.893, 9.48], [5.297, 0.058, 7.626], [2.272, 2.344, 8.486], [1.971, 1.234, 7.357], [5.749, 4.013, 6.852], [7.004, 6.656, 6.057], [9.251, 8.22, 11.037], [9.967, 2.143, 23.421], [4.548, 0.869, 19.76], [2.901, 5.829, 18.355], [0.974, 5.58, 19.411], [9.379, 2.096, 17.77], [3.569, 3.892, 23.848], [2.126, 7.391, 22.326], [4.717, 5.64, 23.414], [8.156, 5.131, 15.196], [5.934, 9.304, 18.72], [0.859, 4.466, 17.607], [9.965, 5.642, 23.43], [5.967, 5.641, 21.829], [6.009, 0.39, 23.795], [7.97, 5.486, 19.165], [8.288, 3.18, 15.25], [8.817, 7.394, 23.856], [0.672, 9.323, 16.816], [8.82, 0.399, 23.856], [2.199, 0.154, 20.252], [8.818, 3.891, 23.851], [4.716, 9.138, 23.42], [1.013, 9.071, 19.55], [0.716, 9.136, 21.844], [4.62, 3.499, 19.714], [9.716, 7.581, 16.692], [6.561, 6.3, 15.643], [0.76, 3.894, 23.794], [7.386, 3.709, 20.094], [9.76, 10.032, 19.503], [9.711, 4.696, 19.68], [3.244, 9.139, 22.032], [7.805, 7.317, 20.068], [9.748, 6.212, 15.042], [0.752, 2.514, 17.199], [8.496, 2.144, 22.032], [0.76, 0.392, 23.794], [7.382, 7.393, 22.323], [3.405, 2.121, 14.446], [3.568, 7.39, 23.847], [9.968, 9.142, 23.432], [4.205, 5.527, 19.766], [8.495, 9.145, 22.045], [3.241, 5.641, 22.031], [6.106, 2.141, 19.549], [0.723, 2.141, 21.839], [2.255, 4.105, 20.242], [7.5, 0.629, 20.147], [0.715, 5.645, 21.843], [3.247, 2.14, 22.038], [6.01, 3.897, 23.795], [2.943, 2.168, 19.549], [3.569, 0.389, 23.851], [4.332, 9.258, 19.825], [4.606, 4.61, 16.212], [3.943, 9.785, 15.752], [5.862, 5.713, 18.312], [7.383, 0.394, 22.328], [1.78, 7.352, 20.319], [8.494, 5.644, 22.042], [6.008, 7.387, 23.79], [7.845, 9.181, 19.255], [7.38, 3.894, 22.323], [2.685, 8.524, 16.467], [4.716, 2.141, 23.427], [8.235, 8.778, 17.332], [5.97, 2.147, 21.844], [4.545, 7.372, 20.291], [0.759, 7.393, 23.804], [5.97, 9.137, 21.838], [2.131, 3.89, 22.322], [2.132, 0.39, 22.324], [2.85, 8.981, 18.426], [1.183, 3.406, 15.164], [8.547, 5.772, 17.264], [2.49, 5.028, 16.259], [1.77, 10.018, 12.191], [0.492, 7.438, 13.617], [0.16, 7.328, 18.465], [6.237, 2.037, 17.608], [9.373, 2.43, 13.378], [9.746, 8.705, 14.966], [9.548, 1.939, 19.929], [4.529, 1.408, 16.118], [1.468, 9.439, 14.284], [2.941, 2.338, 17.556], [7.941, 1.313, 16.336], [1.763, 6.966, 15.514], [0.983, 2.038, 19.113], [5.905, 8.75, 15.332], [6.326, 0.322, 15.409], [3.262, 0.797, 11.674]]}, "structure_after_r2SCAN": {"cell_angstrom": [10.5, 10.5, 29.0], "elements": "Si O O O O O O Si O Si O O Si O Si Si O O O O O O O Si O Si Si Si O Si O O Si O Si O O O Si Si O O O O O O Si Si O O O O O O Si Si O O O O O Si Si O O O O Si O Si O Si Hf O O Hf O O Hf Hf Hf O O Hf O O Hf O O O O O O Hf Hf O O Hf O O O O O O O O Hf O O Hf O O Hf Hf O O Hf O O O O O O Hf O Hf O O O Hf O O O Hf Hf Hf Hf O O O O O Hf Hf O O O Dy Sm Dy O O Sm O Dy Dy O O Dy O O Dy O O", "tags": "11101010101011101001100101010110001111101001011000011100110100110100000121111222111222112121221211121112111222122122121122212111121221212121222211111111111111111111", "positions_angstrom": [[8.957, 4.94, 11.483], [0.894, 1.06, 12.986], [2.537, 3.394, 11.453], [4.388, 4.452, 6.029], [2.13, 7.274, 11.852], [7.135, 4.186, 5.962], [4.168, 6.917, 16.232], [8.097, 5.47, 6.337], [7.781, 1.916, 11.926], [2.338, 1.19, 5.773], [6.476, 1.291, 9.734], [5.652, 2.505, 7.406], [5.267, 7.312, 9.585], [6.676, 6.512, 9.904], [0.195, 9.821, 15.199], [0.326, 8.301, 8.398], [7.74, 8.711, 11.294], [5.387, 7.601, 8.006], [7.51, 8.94, 6.94], [5.998, 0.059, 12.023], [1.411, 0.609, 15.553], [2.685, 3.723, 7.741], [7.8, 0.941, 7.53], [1.269, 3.938, 10.589], [9.202, 10.196, 5.384], [6.373, 1.472, 11.35], [0.176, 9.542, 5.716], [2.292, 6.855, 10.3], [9.549, 5.746, 5.636], [3.61, 2.167, 11.079], [9.363, 6.532, 11.433], [5.148, 8.707, 5.744], [6.307, 1.23, 8.178], [0.181, 9.492, 7.33], [1.714, 1.656, 14.255], [8.336, 4.565, 12.9], [9.51, 8.275, 9.354], [3.818, 6.596, 9.802], [7.314, 5.267, 9.067], [5.132, 10.328, 6.001], [9.599, 0.615, 15.187], [1.743, 5.409, 5.801], [5.978, 4.854, 8.243], [1.493, 5.446, 10.041], [0.517, 6.892, 7.608], [3.519, 2.023, 9.436], [5.08, 5.563, 16.343], [0.481, 6.482, 6.034], [0.49, 7.967, 5.248], [2.345, 2.781, 5.316], [3.814, 0.568, 5.456], [5.243, 8.543, 10.621], [1.623, 8.178, 9.457], [10.381, 4.038, 11.508], [2.765, 4.144, 6.171], [6.256, 7.944, 6.676], [8.065, 4.437, 10.24], [5.947, 8.21, 13.226], [8.501, 5.274, 7.912], [5.128, 2.531, 11.529], [6.557, 0.323, 5.338], [7.849, 10.387, 6.269], [6.231, 8.976, 11.868], [10.297, 8.853, 11.842], [1.267, 0.123, 5.144], [1.005, 2.805, 9.432], [5.297, 0.058, 7.626], [2.272, 2.344, 8.486], [1.971, 1.234, 7.357], [5.749, 4.013, 6.852], [7.004, 6.656, 6.057], [9.178, 8.151, 10.946], [9.545, 1.742, 22.983], [4.129, 0.547, 18.985], [2.565, 5.374, 18.014], [0.608, 5.184, 19.005], [8.839, 2.027, 17.571], [3.147, 3.491, 23.409], [1.704, 6.99, 21.888], [4.295, 5.24, 22.976], [7.907, 4.912, 14.935], [5.532, 8.905, 18.276], [0.412, 4.092, 17.194], [9.543, 5.242, 22.991], [5.545, 5.24, 21.391], [5.587, -0.011, 23.357], [7.66, 5.118, 18.817], [8.195, 2.98, 15.001], [8.395, 6.993, 23.418], [0.437, 8.975, 16.678], [8.398, -0.002, 23.417], [1.888, -0.27, 19.831], [8.396, 3.49, 23.413], [4.293, 8.737, 22.981], [0.648, 8.682, 19.043], [0.294, 8.735, 21.406], [4.179, 3.145, 19.439], [9.358, 7.366, 16.374], [6.278, 6.0, 15.305], [0.338, 3.493, 23.356], [6.954, 3.396, 19.719], [9.345, 9.642, 19.061], [9.351, 4.327, 19.323], [2.822, 8.738, 21.594], [7.4, 6.961, 19.669], [9.421, 6.107, 14.741], [0.182, 2.17, 16.741], [8.074, 1.743, 21.594], [0.338, -0.008, 23.356], [6.96, 6.992, 21.884], [3.26, 1.948, 14.227], [3.146, 6.99, 23.408], [9.545, 8.741, 22.993], [3.976, 5.199, 19.347], [8.073, 8.744, 21.607], [2.819, 5.24, 21.592], [5.687, 1.848, 19.157], [0.301, 1.741, 21.4], [1.67, 3.579, 19.822], [7.056, 0.246, 19.712], [0.293, 5.245, 21.404], [2.825, 1.739, 21.599], [5.587, 3.497, 23.356], [2.481, 1.81, 19.06], [3.147, -0.012, 23.412], [3.925, 8.918, 19.422], [4.374, 4.249, 15.815], [3.785, 9.426, 15.558], [5.56, 5.338, 17.936], [6.961, -0.007, 21.889], [1.394, 6.984, 19.879], [8.072, 5.243, 21.603], [5.586, 6.986, 23.352], [7.42, 8.814, 18.869], [6.958, 3.493, 21.884], [2.486, 8.097, 16.079], [4.293, 1.74, 22.988], [7.771, 8.466, 16.897], [5.547, 1.746, 21.406], [4.181, 7.042, 19.9], [0.337, 6.992, 23.366], [5.548, 8.736, 21.399], [1.709, 3.49, 21.883], [1.71, -0.011, 21.885], [2.536, 8.519, 18.042], [0.842, 2.982, 14.748], [8.231, 5.498, 16.93], [2.237, 4.479, 15.964], [1.92, 9.644, 12.034], [0.348, 7.185, 13.442], [-0.294, 6.955, 18.128], [5.89, 1.908, 17.226], [9.427, 2.3, 13.201], [9.59, 8.616, 14.705], [9.211, 1.414, 19.551], [4.191, 1.061, 15.963], [1.421, 9.036, 14.238], [2.539, 2.324, 17.147], [7.581, 1.181, 16.02], [1.569, 6.494, 15.191], [0.587, 1.351, 18.489], [5.785, 8.49, 15.346], [6.031, 0.096, 15.168], [3.216, 0.721, 11.559]]}, "notes_on_the_results": {"known_limit": "Where our DFT code holds a lanthanide's 4f shell in the core, it uses pslibrary's PAW files with an added f projector. That projector was set by agreement with VASP, so a repeat in VASP isn't wholly independent. "}, "run_times": ["melt and quench of 2 cells with the learned potential PET-MAD, 64 runs (164 atoms): 2,102 to 5,793 s each on 4 vCPUs (AMD EPYC, Intel Xeon).", "r²SCAN relaxation in our DFT code, 128 runs (164 atoms): 162 to 1,256 s each on 16 vCPUs (AMD EPYC, Intel Xeon).", "HSE06 single point in our DFT code, 4 runs (164 atoms): 432 to 1,277 s each on 16 vCPUs (AMD EPYC, Intel Xeon)."]}